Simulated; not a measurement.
{"title": "On bare anatase TiO₂(101), one Ti atom takes 4 CF₃COO", "sort": "removal by an acid", "process": "A model of a step in thermal atomic layer etching. Materials and reagents are varied systematically, so this pair needn't be a known or workable etch.", "surface": "bare anatase TiO₂(101). The reacting atom is one of the top Ti atoms, chosen for its low coordination. It starts with 5 O as neighbours.", "notation": "Each energy is that of its equation's right side less the left, so it's negative where energy is released. What isn't in square brackets is a gas.", "series": [{"series": "On oxides, a metal atom takes 4 CF₃COO", "what_changes": "the surface", "here": "bare anatase TiO₂(101)"}, {"series": "On bare anatase TiO₂(101), one Ti atom takes 4 of an anionic ligand", "what_changes": "the ligand", "here": "CF₃COO"}, {"series": "On bare anatase TiO₂(101), one Ti atom takes one CF₃COO after another", "what_changes": "their number", "here": 4}, {"series": "On oxides, a metal atom takes as many CF₃COO as its valence", "what_changes": "the surface", "here": "bare anatase TiO₂(101)"}], "method": {"slab": "The slab was cut from the bulk crystal, with 4 corrugated layers, of which the lowest is held. Its back is bare and relaxed. For this record DFT relaxed all but the 48 held atoms of the slab's 192 (Ti₆₄O₁₂₈), in a periodic cell of 12.73 by 12.73 Å at 107° (1.55 nm²) that is 32.5 Å high.", "dft": "Plane-wave PAW DFT in our DFT code, with a cutoff of 570 eV (around which the plane waves fade out), the Γ point alone, Gaussian smearing of 0.02 eV and a dipole correction. Each gas is one molecule in a box, at the same cutoff. Structures were converged on r²SCAN+rVV10's own forces, to 0.03 eV/Å unless a doubt says otherwise, by our optimiser, in which a learned potential only chooses the next point. Each energy is then a single point with a search for lower electronic states, magnetic ones included. The values in HSE06-D3(BJ), rev-vdW-DF2, RPBE and ωB97M-V are such single points on r²SCAN+rVV10's structures, and not those methods' own minima or saddles. RPBE has no dispersion term, so can put a state that dispersion binds, as it does a large adsorbed molecule, far too high.", "search": "Each changed surface was searched with the potential PET-MAD-S 1.6, learned from r²SCAN without spin, with D3(BJ) added, in 528 to 864 relaxations from random starts, short hot dynamics, ligands placed anew, hops of anions and hops of protons. Only forms in which every ligand is whole and bonded to the reacting atom, and no other metal atom has moved by over 1.6 Å, were counted. Those counts include a deeper search, from new starts and with more moves of anions, for the surface with 3 CF₃COO on its Ti atom and 3 H on its O atoms, the surface with 4 CF₃COO on its Ti atom and 4 H on its O atoms and the surface without its Ti atom and with 4 H in its place. The vacancy was also searched without the limit on moves, which gained 0.1 eV at most. More starts were then made from these states' forms and their relatives' (with other ligands, or more or fewer, on this slab or a like one), and most were first relaxed and ranked with a second learned potential. Such a start led DFT to the given form of [the surface with 3 CF₃COO on its Ti atom and 3 H on its O atoms]. This record's counts and times leave out that ranking, and the starts that weren't kept. Molecules' shapes and spins were searched with the learned potential OrbMol-v2. DFT relaxed the lowest one or few of each, and its own lowest is given. A lower form may exist.", "crystal": "The bulk crystal is TiO₂ in the space group I4_1/amd, relaxed in r²SCAN+rVV10, with a 6×6×7 mesh of k-points."}, "known_errors": ["This sort missed our check against whether acetylacetone etches oxide powders continuously, a little or not at all, which tests only an order. Over 9 cases, the energy of an atom's whole removal from one flat face in r²SCAN+rVV10 put 7 of 20 like pairs (35%) in the measured order, where the mark was 75% and chance gives 50%. So these energies alone don't tell which oxides an acid etches. No other acid was tested. Split afterwards, 4 of 6 pairs of one valence were right, but only 3 of the other 14. The likely reason is that these energies lack the entropy of the gas that is used up, and so favour a metal that takes more ligands.", "A search with twice the effort and another seed led DFT to a form of one of the changed surfaces over 0.1 eV lower in 11 of 46 repeated cases (by up to 1.33 eV). Those repeats were made without any deeper search. On halides, slabs with 1.5 to 2.1 times the atoms changed 12 cases' energies by 0.076 eV on average (2.1% of their mean size), and by at most 0.22. VASP, on the same structures and where it found the same total moments, changed 26 cases' energies by 0.035 eV on average (1.3% of their mean size), and by at most 0.18. A finer k-mesh changed 24 cases' energies by 0.007 eV on average (0.2% of their mean size), and by at most 0.08.", "With two or more ligands on the atom, one search alone can miss a far lower form. ", "Molecules and crystals passed our check of the changes between like cases, against measured or tabulated enthalpies, which include the vibrations that these energies lack. r²SCAN+rVV10's mean errors, with their shares of the enthalpies' mean size, were 0.17 eV (5%) for 19 sublimations of halides, 0.10 eV (9%) for 13 gaseous dimers and adducts, 0.31 eV (33%) for 9 gas reactions that each exchange two to four F for Cl (half of it from InF₃ alone) and 0.33 eV (35%) for 4 reactions that form gaseous acetylacetonates. In the first two groups its values mostly lie above the enthalpies. On r²SCAN+rVV10's structures the four shares were 4, 8, 50 and 52% in HSE06-D3(BJ); 11, 10, 39 and 46% in rev-vdW-DF2; 43, 42, 41 and 53% in RPBE; 4, 5, 35 and 24% in ωB97M-V.", "Energies are electronic ones, extrapolated to no smearing, with no zero-point, thermal or entropy terms and no spin–orbit coupling. They hold for this slab and coverage, and the slab's size wasn't varied for this case.", "These are differences between minima. No barrier was calculated, nor any decomposition of the ligands, and each gas is the one written molecule, though some would condense or form larger ones."], "values": [{"quantity": "energy to take up the last ligand from its acid", "definition": "[the surface with 3 CF₃COO on its Ti atom and 3 H on its O atoms] + CF₃COOH → [the surface with 4 CF₃COO on its Ti atom and 4 H on its O atoms]", "eV": {"r²SCAN+rVV10": -1.28, "HSE06-D3(BJ)": -1.28, "rev-vdW-DF2": -1.2, "RPBE": -0.82, "ωB97M-V": -1.4}, "agreement": "The 4 methods with dispersion agree on the sign, and span 0.20 eV, or 16% of r²SCAN+rVV10's value. RPBE, without dispersion, has the same sign as r²SCAN+rVV10."}, {"quantity": "energy for the atom to leave with its ligands", "definition": "[the surface with 4 CF₃COO on its Ti atom and 4 H on its O atoms] → [the surface without its Ti atom and with 4 H in its place] + Ti(CF₃COO)₄", "eV": {"r²SCAN+rVV10": 4.36, "HSE06-D3(BJ)": 4.65, "rev-vdW-DF2": 3.65, "RPBE": 1.1, "ωB97M-V": 4.63}, "agreement": "The 4 methods with dispersion agree on the sign, and span 1.00 eV, or 23% of r²SCAN+rVV10's value. RPBE, without dispersion, has the same sign as r²SCAN+rVV10."}, {"quantity": "energy of the whole removal from this site", "definition": "[the starting surface] + 4 CF₃COOH → [the surface without its Ti atom and with 4 H in its place] + Ti(CF₃COO)₄", "eV": {"r²SCAN+rVV10": -0.8, "HSE06-D3(BJ)": 0.01, "rev-vdW-DF2": -0.5, "RPBE": 0.42, "ωB97M-V": -0.5}, "agreement": "The 4 methods with dispersion lie on both sides of zero, and span 0.81 eV, or 101% of r²SCAN+rVV10's value. RPBE, without dispersion, has the opposite sign to r²SCAN+rVV10."}, {"quantity": "energy of the whole removal from the bulk crystal", "definition": "[one Ti atom's share of the bulk crystal] + 4 CF₃COOH → Ti(CF₃COO)₄ + 2 H₂O", "eV": {"r²SCAN+rVV10": 0.76, "HSE06-D3(BJ)": 1.36, "rev-vdW-DF2": 0.8, "RPBE": 0.79, "ωB97M-V": 1.0}, "agreement": "The 4 methods with dispersion agree on the sign, and span 0.60 eV, or 79% of r²SCAN+rVV10's value. RPBE, without dispersion, has the same sign as r²SCAN+rVV10."}], "notes": ["In the search for the surface with 3 CF₃COO on its Ti atom and 3 H on its O atoms, the learned potential met a form 0.13 eV below the given one, in which a ligand was no longer bonded to the reacting atom, and which DFT didn't calculate. That form was passed over, so the state may be metastable.", "With 3 CF₃COO, 1 of the surface's own O has changed site. That state's energy includes this, on which the methods can differ much.", "With 3 CF₃COO, a ligand is mainly bonded to a neighbouring Ti atom.", "In the search for the surface with 4 CF₃COO on its Ti atom and 4 H on its O atoms, the learned potential met a form 0.41 eV below its own lowest, in which a ligand was no longer bonded to the reacting atom, and which DFT didn't calculate. That form was passed over, so the state may be metastable.", "With 4 CF₃COO, the Ti atom has moved 3.0 Å from its site, and is already partly removed.", "Around the vacancy, 1 proton lies under the surface, and no way there was calculated. So that state's energy isn't that of binding on top."], "states": {"about": "All of these are r²SCAN+rVV10's, unless a key names another method. An atom's number is its place in the cell, and a bonded neighbour is any atom within about 1.3 times the sum of the covalent radii. A slab's gap and edges are those of the whole thin slab at its k-points, surface states and underside included, so they aren't the material's own. Where a molecule has no bound empty level, its LUMO is a state of its box. The dipole is the whole cell's, and is positive where its positive end is on top. Numbers differ from state to state. Positions are those of the reacting atom, its ligands and their bonded neighbours, or of the atoms around a vacancy, with the vacuum along +z.", "each": [{"state": "the starting surface", "formula": "Ti₆₄O₁₂₈", "bonded_neighbours_Å": {"Ti181": "O149 1.77, O189 1.82, O173 1.97, O175 1.97, O164 2.03"}, "bonds_that_tie_it_to_the_surface_Å": {"Ti181": [1.77, 1.82, 1.97, 1.97, 2.03]}, "bader_charges_e": {"Ti181": 2.29}, "gap_eV": {"r²SCAN+rVV10": 2.84, "HSE06-D3(BJ)": 3.98}, "band_edges_from_the_vacuum_eV": {"r²SCAN+rVV10": {"highest_filled": -7.83, "lowest_empty": -4.99}, "HSE06-D3(BJ)": {"highest_filled": -8.55, "lowest_empty": -4.58}}, "dipole_e_Å": 0.01, "positions_Å": "O149 4.03 8.75 16.42; O164 6.37 7.03 17.39; O173 4.08 6.37 18.14; O175 6.32 9.41 18.14; Ti181 4.79 8.19 17.92; O189 3.51 9.14 18.80"}, {"state": "the surface with 3 CF₃COO on its Ti atom and 3 H on its O atoms", "formula": "Ti₆₄C₆H₃O₁₃₄F₉", "other_starts_relaxed_by_dft_lie_higher_by_eV": [0.21, 0.28, 0.54, 0.68, 0.8], "bonded_neighbours_Å": {"Ti181": "O164 1.86, O149 1.89, O175 1.96, O173 2.04, O209 2.11, O210 2.17", "H193": "O189 0.97", "H194": "O186 0.97", "H195": "O189 0.97"}, "bonds_that_tie_it_to_the_surface_Å": {"Ti181": [1.86, 1.89, 1.96, 2.04]}, "ligands'_bonds_to_metal_atoms_Å": ["CF₃COO: O196–Ti157 2.15, O196–Ti181 2.60, O202–Ti182 2.09", "CF₃COO: O203–Ti183 2.05, O209–Ti181 2.11", "CF₃COO: O210–Ti181 2.17, O216–Ti179 2.06"], "rise_from_its_starting_place_Å": 0.35, "bader_charges_e": {"Ti181": 2.35, "O196": -1.26, "O202": -1.22, "O203": -1.21, "O209": -1.22, "O210": -1.23, "O216": -1.23, "sum over the ligands": -2.11}, "gap_eV": {"r²SCAN+rVV10": 2.65, "HSE06-D3(BJ)": 3.83}, "dipole_e_Å": -0.38}, {"state": "the surface with 4 CF₃COO on its Ti atom and 4 H on its O atoms", "formula": "Ti₆₄C₈H₄O₁₃₆F₁₂", "other_starts_relaxed_by_dft_lie_higher_by_eV": [0.06, 0.06, 0.13, 0.29], "bonded_neighbours_Å": {"Ti181": "O189 1.66, O200 1.96, O216 1.97, O208 1.97, O201 1.98", "H193": "O188 0.97", "H215": "O173 0.99", "H223": "O186 0.97", "H224": "O175 0.99"}, "bonds_that_tie_it_to_the_surface_Å": {"Ti181": [1.66]}, "ligands'_bonds_to_metal_atoms_Å": ["CF₃COO: O194–Ti183 2.15, O200–Ti181 1.96", "CF₃COO: O201–Ti181 1.98, O207–Ti179 2.13", "CF₃COO: O208–Ti181 1.97, O214–Ti184 2.13", "CF₃COO: O216–Ti181 1.97, O222–Ti182 2.13"], "rise_from_its_starting_place_Å": 2.64, "bader_charges_e": {"Ti181": 2.33, "O194": -1.23, "O200": -1.26, "O201": -1.26, "O207": -1.24, "O208": -1.22, "O214": -1.26, "O216": -1.23, "O222": -1.26, "sum over the ligands": -2.84}, "gap_eV": {"r²SCAN+rVV10": 2.83, "HSE06-D3(BJ)": 3.97}, "band_edges_from_the_vacuum_eV": {"r²SCAN+rVV10": {"highest_filled": -7.92, "lowest_empty": -5.08}, "HSE06-D3(BJ)": {"highest_filled": -8.66, "lowest_empty": -4.69}}, "dipole_e_Å": -0.1, "positions_Å": "O173 3.95 6.50 17.74; O175 6.16 9.50 17.73; Ti179 2.45 5.16 18.05; Ti181 3.65 9.06 20.56; Ti182 -0.51 9.76 18.11; Ti183 6.98 11.32 18.05; Ti184 1.72 12.78 18.11; O186 6.35 4.52 18.86; O188 8.77 7.80 18.86; O189 3.20 9.38 19.00; H193 9.18 8.58 19.26; O194 7.38 10.42 19.97; C195 6.80 9.62 20.70; C196 7.65 8.96 21.83; F197 7.34 9.53 23.00; F198 7.38 7.65 21.91; F199 8.95 9.11 21.61; O200 5.60 9.25 20.68; O201 3.90 7.10 20.66; C202 3.83 5.86 20.78; C203 4.40 5.24 22.09; F204 3.41 4.65 22.77; F205 5.31 4.31 21.79; F206 4.97 6.16 22.86; O207 3.36 5.03 19.98; O208 3.60 10.85 21.38; C209 3.27 11.99 20.91; C210 3.94 13.18 21.65; F211 3.82 14.31 20.95; F212 5.23 12.94 21.87; F213 3.33 13.35 22.83; O214 2.46 12.22 20.02; H215 3.86 7.41 17.36; O216 1.91 8.66 21.40; C217 0.74 8.56 20.92; C218 -0.13 7.50 21.66; F219 0.57 6.39 21.90; F220 -0.54 8.00 22.83; F221 -1.21 7.17 20.94; O222 0.24 9.22 20.02; H223 5.74 3.94 19.33; H224 5.26 9.31 17.35"}, {"state": "CF₃COOH", "formula": "C₂HO₂F₃", "bonded_neighbours_Å": {"H1": "O2 0.97"}, "bader_charges_e": {"H1": 0.61, "O8": -1.18}}, {"state": "the surface without its Ti atom and with 4 H in its place", "formula": "Ti₆₃H₄O₁₂₈", "other_starts_relaxed_by_dft_lie_higher_by_eV": [0.05, 0.14], "bonded_neighbours_Å": {"H192": "O175 0.98", "H193": "O188 0.96", "H194": "O149 0.97", "H195": "O173 0.98", "O188": "H193 0.96, Ti157 1.92", "O149": "H194 0.97, Ti133 1.99, Ti157 1.99", "O164": "Ti156 1.84, Ti154 1.84", "O175": "H192 0.98, Ti182 1.96, Ti156 2.02", "O173": "H195 0.98, Ti179 1.96, Ti154 2.02"}, "gap_eV": {"r²SCAN+rVV10": 2.83, "HSE06-D3(BJ)": 3.96}, "dipole_e_Å": 0.21, "positions_Å": "O149 4.02 8.76 16.40; O164 6.36 7.03 17.34; O173 4.00 6.24 18.33; O175 6.42 9.52 18.33; O188 3.60 9.07 18.82; H192 5.49 9.35 18.58; H193 3.29 9.30 19.71; H194 4.75 8.22 16.74; H195 3.89 7.18 18.58"}, {"state": "Ti(CF₃COO)₄", "formula": "TiC₈O₈F₁₂", "other_starts_relaxed_by_dft_lie_higher_by_eV": [0.07], "bonded_neighbours_Å": {"Ti1": "8 O at 2.05 to 2.13, C10 2.42, C3 2.42, C24 2.42, C17 2.42"}, "bader_charges_e": {"Ti1": 2.33, "O2": -1.15, "O8": -1.17, "O9": -1.17, "O15": -1.15, "O16": -1.15, "O22": -1.17, "O23": -1.15, "O29": -1.17}, "homo_lumo_gap_eV": {"r²SCAN+rVV10": 3.55, "HSE06-D3(BJ)": 4.91}, "positions_Å": "Ti1 10.27 10.01 9.81; O2 11.78 8.61 9.29; C3 11.03 8.22 8.36; C4 11.45 7.10 7.40; F5 10.56 6.10 7.48; F6 11.47 7.56 6.15; F7 12.65 6.63 7.71; O8 9.90 8.78 8.21; O9 9.80 8.53 11.16; C10 8.56 8.74 10.97; C11 7.54 7.89 11.74; F12 7.72 6.60 11.45; F13 7.72 8.06 13.06; F14 6.30 8.24 11.43; O15 8.21 9.63 10.17; O16 11.79 10.39 11.25; C17 11.05 11.27 11.72; C18 11.48 12.12 12.93; F19 10.60 11.96 13.92; F20 11.49 13.41 12.58; F21 12.69 11.77 13.36; O22 9.92 11.49 11.19; O23 9.30 11.41 8.54; C24 10.43 11.80 8.18; C25 10.61 12.92 7.15; F26 11.35 13.90 7.68; F27 9.44 13.41 6.77; F28 11.25 12.43 6.08; O29 11.46 11.24 8.68"}, {"state": "H₂O", "formula": "H₂O", "bonded_neighbours_Å": {"H1": "O2 0.96"}, "bader_charges_e": {"H1": 0.57, "O2": -1.14}}]}, "run_times": ["r²SCAN+rVV10 relaxation in our DFT code, with the learned potential PET-MAD choosing the steps, 19 runs (192 to 224 atoms): 89 to 888 s each on 16 vCPUs (AMD EPYC, AMD EPYC 9755, Intel Xeon).", "r²SCAN+rVV10 single point in our DFT code, with a search for lower electronic states, 19 runs (192 to 224 atoms): 175 to 742 s each on 16 vCPUs (AMD EPYC, AMD EPYC 9755, Intel Xeon, Intel Xeon 6975P-C).", "search for low forms with the learned potential PET-MAD and D3(BJ), 11 runs (195 to 224 atoms): 2,236 to 13,951 s each on 16 vCPUs (AMD EPYC, Intel Xeon).", "search for low forms with the learned potential PET-MAD and D3(BJ) (192 atoms): 4,160 s on 32 vCPUs (AMD EPYC).", "rev-vdW-DF2 single point in our DFT code, with a search for lower electronic states, 5 runs (192 to 224 atoms): 127 to 328 s each on 16 vCPUs (AMD EPYC, AMD EPYC 9755, Intel Xeon).", "RPBE single point in our DFT code, with a search for lower electronic states, 5 runs (192 to 224 atoms): 111 to 240 s each on 16 vCPUs (AMD EPYC, AMD EPYC 9755, Intel Xeon, Intel Xeon 6975P-C).", "HSE06-D3(BJ) single point in our DFT code, with a search for lower electronic states, 3 runs (192 to 195 atoms): 24 to 30 s each on one H200.", "ωB97M-V single point in our DFT code, with a search for lower electronic states, 3 runs (192 to 195 atoms): 55 to 65 s each on one H200.", "HSE06-D3(BJ) single point in our DFT code, with a search for lower electronic states, 2 runs (216 to 224 atoms): 31 to 35 s each on one H100.", "ωB97M-V single point in our DFT code, with a search for lower electronic states, 2 runs (216 to 224 atoms): 81 to 93 s each on one H100.", "search for a molecule's low forms with the learned potential OrbMol-v2, 3 runs (3 to 29 atoms): 8 to 145 s each on 8 vCPUs (AMD EPYC, Intel Xeon).", "r²SCAN+rVV10 relaxation of a molecule in our DFT code, with the learned potential OrbMol-v2 choosing the steps, 4 runs (3 to 29 atoms): 14 to 131 s each on 16 vCPUs (AMD EPYC, Intel Xeon).", "r²SCAN+rVV10 single point of a molecule in our DFT code, with a search for lower electronic states, 2 runs (3 to 8 atoms): 32 to 38 s each on 8 vCPUs (AMD EPYC).", "rev-vdW-DF2 single point of a molecule in our DFT code, with a search for lower electronic states, 2 runs (3 to 8 atoms): 18 to 27 s each on 8 vCPUs (AMD EPYC).", "RPBE single point of a molecule in our DFT code, with a search for lower electronic states, 2 runs (3 to 8 atoms): 11 to 14 s each on 8 vCPUs (AMD EPYC).", "HSE06-D3(BJ) single point of a molecule in our DFT code, with a search for lower electronic states (8 atoms): 15 s on one H200.", "ωB97M-V single point of a molecule in our DFT code, with a search for lower electronic states (8 atoms): 19 s on one H200.", "r²SCAN+rVV10 single point of a molecule in our DFT code, with a search for lower electronic states, 2 runs (29 atoms): 191 to 306 s each on 16 vCPUs (Intel Xeon).", "rev-vdW-DF2 single point of a molecule in our DFT code, with a search for lower electronic states (29 atoms): 56 s on 16 vCPUs (Intel Xeon).", "RPBE single point of a molecule in our DFT code, with a search for lower electronic states (29 atoms): 64 s on 16 vCPUs (Intel Xeon).", "HSE06-D3(BJ) single point of a molecule in our DFT code, with a search for lower electronic states (29 atoms): 301 s on 16 vCPUs (Intel Xeon).", "ωB97M-V single point of a molecule in our DFT code, with a search for lower electronic states (29 atoms): 759 s on 16 vCPUs (Intel Xeon).", "HSE06-D3(BJ) single point of a molecule in our DFT code, with a search for lower electronic states (3 atoms): 20 s on 8 vCPUs (AMD EPYC).", "ωB97M-V single point of a molecule in our DFT code, with a search for lower electronic states (3 atoms): 66 s on 8 vCPUs (AMD EPYC).", "r²SCAN+rVV10 single point of the bulk crystal in our DFT code, with a search for lower electronic states (6 atoms): 10 s on 16 vCPUs (AMD EPYC).", "rev-vdW-DF2 single point of the bulk crystal in our DFT code, with a search for lower electronic states (6 atoms): 6 s on 16 vCPUs (AMD EPYC).", "RPBE single point of the bulk crystal in our DFT code, with a search for lower electronic states (6 atoms): 8 s on 16 vCPUs (AMD EPYC).", "HSE06-D3(BJ) single point of the bulk crystal in our DFT code, with a search for lower electronic states (6 atoms): 13 s on one H200.", "ωB97M-V single point of the bulk crystal in our DFT code, with a search for lower electronic states (6 atoms): 15 s on one H200."]}